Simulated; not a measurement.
{"formula": "KBiHgBr6", "space_group": "P312", "property": "electric field gradients and quadrupole couplings", "method": {"name": "r²SCAN+rVV10", "program": "dft", "known_error": "These runs use's own PAW data, which differ from the ground state's."}, "notes": ["Spin–orbit coupling is left out, which can move the gradients at and beside Bi and Hg. In our tests it moved some heavy elements' by next to nothing, and Bi's in Bi₂Se₃ by over half.", "We haven't compared a gradient at Hg with measurement, so the known error doesn't cover it.", "The remaining notes are on the crystal's structure and ground state.", "With spin–orbit coupling a gap in r²SCAN+rVV10 is usually too narrow, so it needn't be nearer the real one than the gap without."], "caution": "The crystal's structure or ground state is in some doubt; see the notes after the results.", "values": {"sites": {"K": {"Vzz_1e21_V_per_m2": -0.113, "asymmetry": 0.0, "isotope": "39K", "quadrupole_coupling_size_MHz": 0.165, "highest_NQR_line_MHz": 0.083}, "Bi": {"Vzz_1e21_V_per_m2": 0.39, "asymmetry": 0.0, "Vzz_axis": "along c", "isotope": "209Bi", "quadrupole_coupling_size_MHz": 3.95, "highest_NQR_line_MHz": 0.658}, "Hg": {"Vzz_1e21_V_per_m2": -0.4, "asymmetry": 0.0, "isotope": "201Hg", "quadrupole_coupling_size_MHz": 3.73, "highest_NQR_line_MHz": 1.86}, "Br": {"Vzz_1e21_V_per_m2": -21.5, "asymmetry": 0.47, "isotope": "79Br", "quadrupole_coupling_size_MHz": 160, "highest_NQR_line_MHz": 83.1}}}, "structure": {"cell": {"a": 7.299, "c": 6.891}, "sites": [["K", "1a", 0, 0, 0], ["Bi", "1d", "1/3", "2/3", 0.5], ["Hg", "1f", "2/3", "1/3", 0.5], ["Br", "6l", 0.3712, 0.0056, 0.7395]], "relaxed_in": "r²SCAN+rVV10", "starting_structure": "a calculated one from the Alexandria database"}, "ground_state": {"method": "r²SCAN+rVV10", "program": "dft", "energy_above_hull_meV_per_atom": 36, "magnetic_order": "none"}, "notes_on_the_results": {"notes": ["The gradients are for atoms at rest. Vzz is the tensor's principal value of largest size. A coupling is the size of eQVzz/h, for the isotope's tabulated quadrupole moment Q (Stone, IAEA, INDC(NDS)-0833, 2021, and for Bi arXiv:2503.19488).", "By Löwdin's projections in the DFT code, Bi's p orbital along the axis of Vzz holds 0.66 electrons, and the two across it 0.67 each on average. These counts move charge from anions to cations, so they compare only between sites with like neighbours, and to about 0.03 electron. In our tests an imbalance of under 0.2 electron followed the gradient poorly.", "The remaining notes are on the crystal's structure and ground state.", "Spin–orbit coupling narrows the gap in r²SCAN+rVV10 little, if at all. In our tests on such compounds of Pb, Bi or Po, that gap was typically 20 to 30% narrower than HSE06's, which may itself be too wide."]}, "run_times": {"this_property": ["r²SCAN+rVV10 single point with electric field gradients (9 atoms, 150 k-points): 30 s on 4 vCPUs (Intel Xeon).", "r²SCAN+rVV10 single point (9 atoms, 150 k-points): 40 s on 4 vCPUs (Intel Xeon).", "Together these used 4.7 vCPU-minutes."]}}